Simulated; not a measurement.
{"formula": "NaBaZrF7", "space_group": "Pnma", "property": "phonon spectrum", "method": {"name": "harmonic phonons by finite displacements in r²SCAN", "program": "The DFT code for the forces and phonopy 4.13 for the interpolation, with our own scripts for the force constants and sums", "known_error": "In our tests of r²SCAN on insulators without moments, the highest optical frequency at Γ, without any longitudinal shift, was typically 1.3% from the measured one (91 crystals) and the entropy at 298 K 1.2% (62), with nine in ten within about 6 and 4%, but one soft polar mode was 30% too low."}, "notes": ["The force constants are from frozen waves at 8 distinct wavevectors, on a superlattice that is at least 11 Å across.", "The LO–TO splitting is from Born charges and ε∞ found by perturbation theory with r²SCAN.", "The optical frequencies at Γ are without the shift of the longitudinal modes.", "The sums over the modes are given whether or not the crystal survives to each temperature, and leave out anharmonicity and thermal expansion.", "An instability between the calculated wavevectors could be missed, as could a weak one to a uniform strain.", "The Debye temperature is that of a Debye spectrum with the same mean frequency, and can lie far from the usual one, which rests on the sound waves.", "The dispersion's lines are in the reciprocal axes of the conventional cell, and run from Γ up to the wave that doubles the primitive cell. A point with * is interpolated, which is least sure for the lowest branches, and can make a real mode imaginary. At ζ = 0 the longitudinal modes have their shift for that direction. Only the lowest and the highest modes are listed, and … stands for the rest.", "Wavevectors q are in the reciprocal axes of the conventional cell.", "The remaining notes are on the crystal's structure and ground state.", "The gap of a halide in r²SCAN is typically 25 to 35% too narrow, by our tests."], "values": {"has_imaginary_modes": false, "highest_frequency_cm-1": 561, "optical_frequencies_at_gamma_cm-1": [45, 62, 66, 68, 73, 78, 81, 83, 84, 84, 87, 92, 93, 95, 96, 98, 100, 108, 111, 112, 112, 114, 114, 116, 119, 120, 122, 124, 125, 129, 131, 133, 134, 144, 145, 157, 157, 158, 158, 159, 167, 169, 173, 174, 174, 176, 176, 179, 180, 180, 184, 186, 198, 220, 224, 226, 227, 238, 240, 246, 254, 262, 267, 268, 270, 273, 276, 279, 280, 282, 285, 285, 289, 291, 295, 296, 299, 301, 303, 304, 309, 330, 334, 338, 338, 343, 343, 346, 347, 367, 371, 374, 376, 387, 389, 392, 394, 406, 407, 419, 423, 449, 457, 459, 461, 461, 466, 482, 483, 487, 524, 524, 532, 541, 541, 542, 543], "highest_longitudinal_frequency_at_gamma_cm-1": 561, "frequencies_at_zone_boundary_cm-1": {"q = (0, 0, 1/2)": [29, 29, 36, 36, 58, 58, 73, 73, 77, 77, 84, 84, 90, 90, 92, 92, 93, 93, 100, 100, 109, 109, 110, 110, 116, 116, 116, 116, 120, 120, 130, 130, 131, 131, 133, 133, 152, 152, 152, 152, 157, 157, 167, 167, 171, 171, 172, 172, 176, 176, 179, 179, 184, 184, 202, 202, 222, 222, 226, 226, 242, 242, 259, 259, 265, 265, 269, 269, 277, 277, 283, 283, 284, 284, 286, 286, 295, 295, 298, 298, 306, 306, 307, 307, 332, 332, 336, 336, 343, 343, 349, 349, 368, 368, 380, 380, 381, 381, 392, 392, 410, 410, 418, 418, 456, 456, 457, 457, 475, 475, 497, 497, 510, 510, 540, 540, 541, 541, 543, 543], "q = (1/2, 0, 0)": [42, 42, 47, 47, 59, 59, 60, 60, 72, 72, 77, 77, 79, 79, 97, 97, 102, 102, 106, 106, 110, 110, 112, 112, 113, 113, 119, 119, 120, 120, 124, 124, 133, 133, 142, 142, 144, 144, 146, 146, 162, 162, 166, 166, 169, 169, 174, 174, 176, 176, 177, 177, 182, 182, 195, 195, 224, 224, 231, 231, 234, 234, 265, 265, 266, 266, 268, 268, 272, 272, 272, 272, 282, 282, 285, 285, 299, 299, 303, 303, 305, 305, 315, 315, 330, 330, 341, 341, 343, 343, 354, 354, 369, 369, 378, 378, 384, 384, 395, 395, 405, 405, 422, 422, 457, 457, 464, 464, 469, 469, 474, 474, 528, 528, 538, 538, 542, 542, 545, 545], "q = (1/2, 0, 1/2)": [46, 46, 50, 50, 56, 56, 57, 57, 79, 79, 81, 81, 82, 82, 94, 94, 98, 98, 106, 106, 110, 110, 110, 110, 112, 112, 116, 116, 118, 118, 126, 126, 138, 138, 140, 140, 145, 145, 145, 145, 162, 162, 164, 164, 174, 174, 174, 174, 176, 176, 177, 177, 182, 182, 194, 194, 220, 220, 230, 230, 246, 246, 257, 257, 266, 266, 269, 269, 272, 272, 273, 273, 283, 283, 285, 285, 299, 299, 302, 302, 304, 304, 315, 315, 328, 328, 338, 338, 348, 348, 352, 352, 370, 370, 379, 379, 379, 379, 392, 392, 410, 410, 418, 418, 462, 462, 464, 464, 471, 471, 476, 476, 531, 531, 536, 536, 542, 542, 542, 542], "q = (0, 1/2, 0)": [62, 62, 68, 68, 68, 68, 73, 73, 80, 80, 91, 91, 94, 94, 102, 102, 111, 111, 119, 119, 119, 119, 126, 126, 131, 131, 132, 132, 141, 141, 144, 144, 150, 150, 153, 153, 155, 155, 155, 155, 164, 164, 171, 171, 176, 176, 179, 179, 182, 182, 186, 186, 187, 187, 194, 194, 203, 203, 209, 209, 230, 230, 236, 236, 252, 252, 265, 265, 276, 276, 280, 280, 283, 283, 290, 290, 310, 310, 311, 311, 314, 314, 314, 314, 329, 329, 333, 333, 335, 335, 348, 348, 365, 365, 371, 371, 402, 402, 415, 415, 430, 430, 433, 433, 450, 450, 464, 464, 465, 465, 468, 468, 496, 496, 536, 536, 537, 537, 546, 546], "q = (0, 1/2, 1/2)": [62, 62, 67, 67, 73, 73, 74, 74, 83, 83, 86, 86, 93, 93, 100, 100, 109, 109, 118, 118, 121, 121, 128, 128, 134, 134, 136, 136, 138, 138, 139, 139, 148, 148, 149, 149, 158, 158, 162, 162, 163, 163, 169, 169, 174, 174, 180, 180, 180, 180, 182, 182, 190, 190, 195, 195, 204, 204, 209, 209, 230, 230, 234, 234, 252, 252, 265, 265, 274, 274, 280, 280, 287, 287, 288, 288, 310, 310, 311, 311, 316, 316, 316, 316, 323, 323, 334, 334, 338, 338, 349, 349, 365, 365, 371, 371, 403, 403, 409, 409, 440, 440, 441, 441, 452, 452, 454, 454, 459, 459, 466, 466, 495, 495, 536, 536, 537, 537, 548, 548], "q = (1/2, 1/2, 1/2)": [65, 65, 65, 65, 73, 73, 73, 73, 85, 85, 85, 85, 91, 91, 91, 91, 118, 118, 118, 118, 128, 128, 128, 128, 133, 133, 133, 133, 139, 139, 139, 139, 150, 150, 150, 150, 156, 156, 156, 156, 165, 165, 165, 165, 175, 175, 175, 175, 185, 185, 185, 185, 192, 192, 192, 192, 210, 210, 210, 210, 232, 232, 232, 232, 256, 256, 256, 256, 281, 281, 281, 281, 286, 286, 286, 286, 311, 311, 311, 311, 314, 314, 314, 314, 334, 334, 334, 334, 340, 340, 340, 340, 368, 368, 368, 368, 408, 408, 408, 408, 438, 438, 438, 438, 453, 453, 453, 453, 460, 460, 460, 460, 524, 524, 524, 524, 537, 537, 537, 537], "q = (1/2, 1/2, 0)": [65, 65, 65, 65, 71, 71, 71, 71, 83, 83, 83, 83, 92, 92, 92, 92, 120, 120, 120, 120, 128, 128, 128, 128, 130, 130, 130, 130, 139, 139, 139, 139, 153, 153, 153, 153, 155, 155, 155, 155, 165, 165, 165, 165, 176, 176, 176, 176, 184, 184, 184, 184, 191, 191, 191, 191, 210, 210, 210, 210, 233, 233, 233, 233, 255, 255, 255, 255, 281, 281, 281, 281, 286, 286, 286, 286, 310, 310, 310, 310, 315, 315, 315, 315, 332, 332, 332, 332, 341, 341, 341, 341, 367, 367, 367, 367, 411, 411, 411, 411, 432, 432, 432, 432, 446, 446, 446, 446, 474, 474, 474, 474, 520, 520, 520, 520, 537, 537, 537, 537]}, "dispersion_cm-1": {"(ζ, 0, 0)": {"ζ = 0": [0, 0, 0, 45, 62, 66, 69, 73, 78, 81, 83, 84, 84, 87, 91, 93, 95, "…", 541, 541, 542, 543, 547], "ζ = 1/4*": [22, 24, 37, 50, 58, 63, 65, 66, 71, 76, 79, 79, 82, 91, 96, 98, "…", 540, 542, 542, 543, 546], "ζ = 1/2": [42, 42, 47, 47, 59, 59, 60, 60, 72, 72, 77, 77, 79, 79, 97, 97, 102, 102, 106, 106, 111, 111, 112, 112, 113, 113, 119, 119, 120, 120, "…", 474, 474, 528, 528, 538, 538, 542, 542, 545, 545]}, "(0, ζ, 0)": {"ζ = 0": [0, 0, 0, 45, 62, 66, 69, 73, 78, 81, 83, 84, 84, 87, 91, 93, 95, "…", 541, 541, 542, 543, 561], "ζ = 1/4*": [33, 40, 67, 67, 69, 70, 72, 75, 78, 85, 86, 86, 90, 90, 95, "…", 520, 539, 539, 540, 540, 559], "ζ = 1/2": [62, 62, 68, 68, 68, 68, 73, 73, 80, 80, 91, 91, 94, 94, 102, 102, 111, 111, 119, 119, 119, 119, 126, 126, 131, 131, 132, 132, 141, 141, "…", 468, 468, 496, 496, 536, 536, 537, 537, 546, 546]}, "(0, 0, ζ)": {"ζ = 0": [0, 0, 0, 45, 62, 66, 69, 76, 78, 81, 83, 84, 84, 87, 91, 93, 95, "…", 541, 541, 541, 543, 545], "ζ = 1/4*": [15, 18, 31, 40, 53, 70, 70, 75, 81, 82, 82, 82, 87, 87, 89, "…", 541, 541, 541, 543, 544], "ζ = 1/2": [29, 29, 36, 36, 58, 58, 73, 73, 77, 77, 84, 84, 90, 90, 92, 92, 93, 93, 100, 100, 109, 109, 110, 110, 116, 116, 116, 116, 120, 120, "…", 497, 497, 510, 510, 540, 540, 541, 541, 543, 543]}}, "density_of_states": {"bin_width_cm-1": 40, "percent_of_modes": [1, 7, 12, 15, 12, 5, 8, 10, 7, 5, 5, 6, 2, 5]}, "mean_frequency_cm-1": 252, "mean_frequency_by_element_cm-1": {"Na": 172, "Ba": 98, "Zr": 252, "F": 285}, "debye_temperature_of_the_mean_frequency_K": 483, "widest_gap_cm-1": 11, "branch_groups": [{"branches": 92, "range_cm-1": [0, 354], "kinetic_energy_percent": {"F": 65, "Ba": 13, "Na": 13}}, {"branches": 28, "range_cm-1": [365, 561], "kinetic_energy_percent": {"F": 87, "Zr": 13}}], "zero_point_energy_meV_per_atom": 46.8, "vibrational_free_energy_meV_per_atom": {"50 K": 46, "100 K": 44, "200 K": 30, "298 K": 7, "600 K": -103, "1000 K": -307}, "vibrational_entropy_J_per_K_mol_atoms": {"50 K": 2.3, "100 K": 7.8, "200 K": 18.3, "298 K": 26.3, "600 K": 42.4, "1000 K": 54.9}, "isochoric_heat_capacity_J_per_K_mol_atoms": {"50 K": 4.8, "100 K": 11.4, "200 K": 18.7, "298 K": 21.6, "600 K": 24.0, "1000 K": 24.6}, "isochoric_specific_heat_at_298_K_J_per_g_K": 0.561, "mean_on_site_force_constant_N_per_m": {"Na": 43, "Ba": 95, "Zr": 495, "F": 110}, "rms_displacement_along_one_axis_at_298_K_Å": {"Na": 0.123, "Ba": 0.095, "Zr": 0.085, "F": 0.117}, "rms_displacement_along_one_axis_at_0_K_Å": {"Na": 0.068, "Ba": 0.038, "Zr": 0.036, "F": 0.065}, "rms_displacement_by_axis_at_298_K_Å": {"Na": {"a": 0.122, "b": 0.122, "c": 0.126}, "Ba": {"a": 0.091, "b": 0.091, "c": 0.104}, "Zr": {"a": 0.089, "b": 0.078, "c": 0.088}, "F": {"a": 0.113, "b": 0.115, "c": 0.123}}}, "structure": {"cell": {"a": 9.064, "b": 5.539, "c": 11.132}, "sites": [["Na", "4c", 0.136, 0.25, 0.0543], ["Ba", "4c", 0.0278, 0.25, 0.6728], ["Zr", "4c", 0.2517, 0.25, 0.3596], ["F", "4c", 0.0203, 0.25, 0.3293], ["F", "8d", 0.0745, 0.5176, 0.8879], ["F", "8d", 0.1703, 0.0088, 0.4839], ["F", "8d", 0.2222, 0.0033, 0.2235]], "relaxed_in": "r²SCAN", "starting_structure": "a measured one from the Crystallography Open Database"}, "ground_state": {"method": "r²SCAN", "program": "dft", "energy_above_hull_meV_per_atom": 0, "magnetic_order": "none"}, "notes_on_the_results": {"notes": ["The zone's boundary is listed only where a wave doubles the cell. The softest mode there has 36% of its kinetic energy on Ba, 35% on F and 24% on Zr, and moves the atoms mostly along b."]}, "run_times": {"this_property": ["r²SCAN single point (40 atoms, 32 k-points): 32 s on 4 vCPUs (AMD EPYC).", "r²SCAN single point, 146 runs: from 13 s (40 atoms, 32 k-points) to 51 s (80 atoms, 16 k-points) on 16 vCPUs, summing to 72 min.", "r²SCAN DFPT permittivity and Born charges with their ground state (40 atoms, 16 k-points, further k-points of its own for the field's response): 34 s on 16 vCPUs (AMD EPYC).", "phonopy, phonon spectrum and thermal properties from given force constants (40 atoms): 17 s on 4 vCPUs (Intel Xeon).", "phonopy, phonon density of states from given force constants (40 atoms): 2 s on 4 vCPUs (Intel Xeon).", "phonopy, phonon dispersion from given force constants (40 atoms): 2 s on 4 vCPUs (Intel Xeon).", "Together these used 19 vCPU-hours."]}}